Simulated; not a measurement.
{"formula": "Eu2O2(SO4)", "space_group": "C2/c", "property": "relaxed structure and ground state", "method": {"name": "PBE0", "program": "dft", "in_general": "The crystal is relaxed with density functional theory in a plane-wave PAW code, using PBE0, a hybrid functional with a quarter of exact exchange, with spin. DFT starts from a learned potential's guess (PET-MAD or PET-OMat) where that lies near the starting structure, and from the starting structure too where the guess goes far. A few collinear magnetic orders are tried wherever a moment survives, and the relaxation keeps the starting symmetry unless such an order lowers it. All this is at 0 K, for perfectly ordered crystals, without zero-point energy, spin–orbit coupling, a Hubbard U or long-range dispersion forces. Here r²SCAN relaxes each crystal first and searches its magnetic orders. PBE0 then relaxes it again on a coarser k-mesh, and its energy is corrected to the usual mesh by the change that r²SCAN shows between the two. In HSE06, where we tested it, that leaves an error of about 2 meV per atom in an insulator, and up to 20 in a metal. Where both functionals give a crystal no moments and a gap of over 0.15 eV, and r²SCAN shows that the coarser mesh displaces its structure, that is corrected in the same way."}, "notes": ["Eu's 4f electrons are in the valence. Functionals often place such levels poorly, and we haven't tested PBE0 on them."], "caution": "Some of these results are doubtful; see the notes after them.", "values": {"volume_Å3_per_atom": 12.41, "density_g_per_cm3": 6.42, "formation_energy_eV_per_atom": -2.458, "band_gap_eV": 3.81, "least_direct_gap_eV": 3.81, "magnetic_order": "ferromagnetic", "net_spin_moment_μB_per_formula_unit": 12.0, "largest_atomic_spin_moment_μB": 5.89}, "structure": {"cell": {"a": 13.82, "b": 4.178, "c": 8.11, "beta": 107.45}, "sites": [["Eu", "8f", 0.1697, 0.007, 0.0841], ["S", "4e", 0, 0.445, 0.25], ["O", "8f", 0.0005, 0.2361, 0.3976], ["O", "8f", 0.0918, 0.358, 0.796], ["O", "8f", 0.2465, 0.4835, 0.6234]], "relaxed_in": "PBE0", "starting_structure": "a measured one from the Crystallography Open Database", "before_relaxation": {"space_group": "C2/c", "cell": {"a": 13.67, "b": 4.193, "c": 8.139, "beta": 107.46}, "sites": [["Eu", "8f", 0.1698, 0.0046, 0.0847], ["S", "4e", 0, 0.4598, 0.25], ["O", "8f", 0.0003, 0.2309, 0.3951], ["O", "8f", 0.0925, 0.3553, 0.7958], ["O", "8f", 0.2461, 0.4889, 0.6237]]}}, "measured": ["Measured at an unlisted temperature: a = 13.670 Å, b = 4.193 Å, c = 8.139 Å and β = 107.46° (Zeitschrift für anorganische und allgemeine Chemie 628, 2171, 2002; COD 1531329). The relaxed volume is 0.4% larger. In the measured cell, the relaxed fractional coordinates put every atom within 0.07 Å of its measured place."], "notes_on_the_results": {"notes": ["Relaxed Eu₂O₂(SO₄): space group C2/c, 18 atoms in the primitive cell, 12.41 Å³ per atom, 6.42 g/cm³", "Neighbours: Eu has 8 O at 2.29 to 2.75 Å [1 more O at 3.19 Å]. S has 4 O (2 at 1.46 and 2 at 1.48 Å). O1 has 1 S at 1.48 Å and 2 Eu at 2.58 and 2.59 Å. O2 has 1 S at 1.46 Å and 2 Eu at 2.69 and 2.75 Å. O3 has 4 Eu (1 at 2.29, 2 at 2.31 and 1 at 2.36 Å). The shortest Eu–Eu distance is 3.57 Å.", "Formation energy: −2.458 eV per atom, from distorted bcc Eu (space group Cmme, antiferromagnetic in the lowest state that our search found in PBE0), orthorhombic S₈ (space group Fddd) and O₂ molecules.", "A moment of about 6 μB marks Eu as trivalent, or nearly so. The real trivalent ion has no moment in its ground state, since its orbital moment, which is left out here, cancels its spin. Functionals also tend to put its one empty majority-spin 4f level too low, which can make a gap far too narrow.", "Magnetism: ferromagnetic, with a net moment of 12.00 μB per formula unit (μ₀M = 1.252 T). The moments within atomic spheres, whose radii are about 0.4 of each atom's shortest bond and so grow with it, are Eu 5.89, O3 −0.05 μB. r²SCAN's lowest order has no gap, so the orders were also searched in r²SCAN with a U, and its best with opposed spins was then relaxed in PBE0, as were parallel spins. In PBE0 it lies 0.7 meV per Eu below them, which is too little to rank them. In r²SCAN itself, the best order with opposed spins lies 0.3 meV per Eu above parallel spins.", "PBE0 began from r²SCAN's result, and ran on a coarser k-mesh. r²SCAN makes this crystal a metal, unlike PBE0, so it can't correct the energy for that mesh, which may leave it off by a few meV per atom.", "r²SCAN had relaxed the crystal to 12.44 Å³ per atom.", "The first relaxation, in r²SCAN, ended with no gap, so PBE0 was also started from the starting structure. That start ended within 4 meV per atom of the first, which is too near to rank them on these k-meshes. The first one's result is given.", "Band gap (PBE0): 3.81 eV, direct, at the zone-boundary point k = (1, 0, 0). Both edges belong to the majority spin. The valence bands are as high at Γ, to within 0.01 eV. Here k is in the reciprocal axes of the conventional cell. On this structure r²SCAN has no gap."], "on_the_method": {"caveats": ["A moment of about 6 μB marks Eu as trivalent, or nearly so. The real trivalent ion has no moment in its ground state, since its orbital moment, which is left out here, cancels its spin. Functionals also tend to put its one empty majority-spin 4f level too low, which can make a gap far too narrow."]}}, "run_times": {"this_calculation": ["r²SCAN single point, 4 runs (18 atoms, spin-polarised): from 11 s (36 k-points) to 47 s (60 k-points) on 4 vCPUs, summing to 1.7 min.", "r²SCAN single point, 42 runs (spin-polarised): from 7 s (18 atoms, 108 k-points, light settings) to 6.2 min (36 atoms, 210 k-points) on 16 vCPUs, summing to 26 min.", "r²SCAN relaxation (18 atoms, 200 k-points, spin-polarised, 6 steps): 21 s on 16 vCPUs (AMD EPYC).", "r²SCAN+U single point, 18 runs (18 atoms, spin-polarised): from 6 s (24 k-points, light settings) to 59 s (60 k-points) on 4 vCPUs, summing to 7.3 min.", "r²SCAN+U single point, 18 runs (spin-polarised): from 7 s (36 atoms, 18 k-points, light settings) to 2.1 min (18 atoms, 240 k-points) on 16 vCPUs, summing to 8.0 min.", "r²SCAN+U search for the lowest filling of the orbitals, 4 runs (18 atoms, 16 k-points, spin-polarised, light settings): 8 s to 4.0 min each on 4 vCPUs, summing to 5.6 min.", "PBE0 single point, 3 runs (18 atoms, spin-polarised): from 46 s (36 k-points) to 3.5 min (80 k-points) on 16 vCPUs, summing to 5.6 min.", "PBE0 single point, 4 runs (36 atoms, 18 k-points, spin-polarised): 45 s to 2.0 min each on 32 vCPUs, summing to 4.8 min.", "PBEsol+U single point, 12 runs (spin-polarised): from 6 s (18 atoms, 16 k-points) to 72 s (36 atoms, 8 k-points) on 4 vCPUs, summing to 4.5 min.", "PBEsol+U search for the lowest filling of the orbitals, 6 runs (spin-polarised, light settings): from 55 s (18 atoms, 16 k-points) to 11 min (36 atoms, 8 k-points) on 4 vCPUs, summing to 30 min.", "PBE0 single point, 2 runs (18 atoms, 36 k-points, spin-polarised): 8.2 to 10 min each on 16 vCPUs (Intel Xeon).", "PBE0 single point, 4 runs (36 atoms, 18 k-points, spin-polarised): 9.7 to 15 min each on 32 vCPUs (AMD EPYC), summing to 50 min.", "PBE0 relaxation, 4 runs (36 atoms, 18 k-points, spin-polarised): from 2.0 min to 3.1 min (both of those: 6 steps) on 32 vCPUs (AMD EPYC), summing to 9.6 min.", "PBE0 relaxation, 2 runs (18 atoms, 36 k-points, spin-polarised, 6 steps): 4.5 to 6.9 min each on 16 vCPUs (Intel Xeon).", "r²SCAN single point with band energies, 3 runs (18 atoms, 432 k-points, spin-polarised): from 41 s (bands at 10 k-points) to 57 s (bands at 30 k-points) on 16 vCPUs (Intel Xeon), summing to 2.6 min.", "PBE0 single point with band energies (18 atoms, 80 k-points, bands at 1 k-point, spin-polarised): 2.8 min on 16 vCPUs (Intel Xeon).", "Together these used 58 vCPU-hours."]}}